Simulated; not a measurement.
{"formula": "YScNiRu", "space_group": "F-43m", "property": "orbital make-up of the electronic states", "method": {"name": "r²SCAN, with Löwdin's projections of the states", "program": "our DFT code", "known_error": "In our tests on 61 crystals, our DFT code and VASP agreed within 0.05 eV on a centre and 1 point on a share nine times in ten, but another choice of orbitals often changes a share by 10 to 60% of itself, and typically moves a centre by 0.1 eV, or by 0.3 for an early metal's d and 0.7 for a metal's p."}, "notes": ["Our DFT code projects the states on free atoms' orbitals, made orthogonal by Löwdin's method, and our own script averages over energy, so counts and shares are approximate.", "A shell's centre is the mean energy of the middle 80% of its filled states, over all its element's atoms, and its marks are the means around their 10% and 90% points. Its count includes its share of the bonds, so a formally empty shell has one too.", "Energies are from the Fermi level, and states are counted down to −12 eV, or −17 for Y 4d and Sc 3d. A shell may have gaps between its marks, so its centre is a mean and needn't be a level. Weight in a distant band can pull a mark far out, and the centre too.", "Densities of states are of both spins, and are converged to about 5%, except beside narrow peaks and in dips. Those at the Fermi level are averaged over about 0.1 eV, so beside a steep edge they take in its tail.", "The rest of the states lies in shells that aren't named, such as most elements' outer s, or in no orbital, as between the atoms. Most metals' empty p shells aren't projected on, so their neighbours' counts and shares take in part of that weight.", "The d shells of Y and Sc are wide enough to take in part of the neighbours' states, so their weight in the filled states and at the Fermi level can be too high."], "caution": "The crystal's structure or ground state is in some doubt; see the notes after the results.", "values": {"filled_shells": {"Y 4d": {"electrons_per_atom": 2.3, "centre_eV": -2.3, "lower_mark_eV": -3.7, "upper_mark_eV": -0.7}, "Sc 3d": {"electrons_per_atom": 1.8, "centre_eV": -1.95, "lower_mark_eV": -3.4, "upper_mark_eV": -0.6}, "Ni 3d": {"electrons_per_atom": 8.8, "centre_eV": -2.02, "lower_mark_eV": -2.9, "upper_mark_eV": -1.2}, "Ru 4d": {"electrons_per_atom": 7.6, "centre_eV": -1.93, "lower_mark_eV": -3.1, "upper_mark_eV": -1.1}}, "states_at_the_fermi_level_per_eV_per_atom": 0.34, "mean_states_per_eV_per_atom_in_ranges_from_the_fermi_level": {"−1.5 to 0 eV": 0.98, "−0.3 to 0 eV": 0.33, "0 to 0.3 eV": 0.42, "0 to 1.5 eV": 0.63}, "shares_at_the_fermi_level_percent": {"Ni 3d": 25, "Y 4d": 19, "Ru 4d": 19, "Sc 3d": 17, "the rest": 20}, "states_at_the_fermi_level_per_eV_per_atom_of_its_element": {"Y 4d": 0.26, "Sc 3d": 0.23, "Ni 3d": 0.34, "Ru 4d": 0.25}}, "structure": {"cell": {"a": 6.566}, "sites": [["Y", "4a", 0, 0, 0], ["Sc", "4b", 0.5, 0.5, 0.5], ["Ni", "4c", 0.25, 0.25, 0.25], ["Ru", "4d", 0.75, 0.75, 0.75]], "relaxed_in": "r²SCAN", "starting_structure": "a calculated one from the Alexandria database"}, "ground_state": {"method": "r²SCAN", "program": "our DFT code", "energy_above_hull_meV_per_atom": 54, "magnetic_order": "ferromagnetic"}, "notes_on_the_results": {"notes": ["Within 1.5 eV of the Fermi level the density of states, per eV and atom and averaged over about 0.1 eV, is highest (3.06) at the lower end of that range. Within 1.5 eV of the Fermi level it is lowest (0.29) at −0.10 eV.", "The remaining notes are on the crystal's structure and ground state.", "DFT often gives a metal weak moments that the real one lacks, so this one's may not be real."]}, "run_times": {"this_property": ["Our DFT code, r²SCAN single point with density of states (4 atoms, 9×9×9 k-mesh, 17×17×17 k-mesh for the density of states, spin-polarised): 95 s on 4 vCPUs (Intel Xeon)."]}}